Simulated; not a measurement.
{"series": "The ions of MoH₄₋ₙFₙ, in the gas", "what_changes": "the number of H ligands that F replaces, n", "about": "These values are gathered from the members' own records, and the series may have further members that aren't given here. A pair of members is compared in the methods that have both. The methods disagree on it if two put it in opposite orders, each by more than any stated margin, and it's otherwise too close to tell if one is within that margin. Signs are counted likewise. A percentage is null where the mean size is within the margin. Agreement between methods doesn't show that they're right.", "quantities": [{"quantity": "the vertical ionisation energy, in eV", "methods_and_checks": ["Single points in PySCF, in a triple-zeta basis with diffuse functions (quadruple zeta for CCSD(T)), on ωB97X-D3(BJ) structures, with a shared spin–orbit shift and, unless the value is vertical, zero-point energy. A member may never have been made. The check that follows covers only the members that are marked as within it. On 24 measured vertical ionisation energies of transition metals' compounds (d⁰ and d¹⁰ halides and oxides, metallocenes and two carbonyls), ωB97M-V is off by a mean of 0.22 eV (2.3%), which passes the limit of 5% that was set beforehand, as do its trends."], "members": [{"member": "MoH4", "ωB97M-V": 9.39, "PBE0-D3(BJ)": 9.46, "r²SCAN-D4": 9.52, "B2GP-PLYP-D3(BJ)": 9.41, "CCSD(T)": 9.36}, {"member": "MoH2F2", "note": "The singlet of MoH2F2 lies too close to its triplet to be sure of its spin.", "ωB97M-V": 9.52, "PBE0-D3(BJ)": 9.53, "r²SCAN-D4": 9.34, "B2GP-PLYP-D3(BJ)": 9.44, "CCSD(T)": 9.44}, {"member": "MoHF3", "ωB97M-V": 9.94, "PBE0-D3(BJ)": 9.93, "r²SCAN-D4": 9.64, "B2GP-PLYP-D3(BJ)": 9.83, "CCSD(T)": 9.88}, {"member": "MoF4", "note": "CCSD(T) is unsure, since its triples move it by 0.65 eV for this value.", "ωB97M-V": 10.12, "PBE0-D3(BJ)": 10.06, "r²SCAN-D4": 9.62, "B2GP-PLYP-D3(BJ)": 9.91, "CCSD(T)": 10.01}], "agreement": {"margin": 0.05, "all methods": {"on_each_member's_sign": {"agree": 4, "disagree": 0}, "on_each_pair's_order": {"agree": 4, "disagree": 1, "too_close_to_tell": 1}}, "PBE0-D3(BJ) against ωB97M-V": {"on_each_member's_sign": {"agree": 4, "disagree": 0}, "on_each_pair's_order": {"agree": 6, "disagree": 0}, "mean_difference": 0.0025, "mean_absolute_difference_as_percent_of_the_mean_size": 0.4, "mean_absolute_difference_in_changes_between_members_as_percent_of_their_mean_size": 15.7}, "r²SCAN-D4 against ωB97M-V": {"on_each_member's_sign": {"agree": 4, "disagree": 0}, "on_each_pair's_order": {"agree": 4, "disagree": 1, "too_close_to_tell": 1}, "mean_difference": -0.212, "mean_absolute_difference_as_percent_of_the_mean_size": 2.8, "mean_absolute_difference_in_changes_between_members_as_percent_of_their_mean_size": 77.0}, "B2GP-PLYP-D3(BJ) against ωB97M-V": {"on_each_member's_sign": {"agree": 4, "disagree": 0}, "on_each_pair's_order": {"agree": 5, "disagree": 0, "too_close_to_tell": 1}, "mean_difference": -0.095, "mean_absolute_difference_as_percent_of_the_mean_size": 1.1, "mean_absolute_difference_in_changes_between_members_as_percent_of_their_mean_size": 27.6}, "CCSD(T) against ωB97M-V": {"on_each_member's_sign": {"agree": 4, "disagree": 0}, "on_each_pair's_order": {"agree": 6, "disagree": 0}, "mean_difference": -0.07, "mean_absolute_difference_as_percent_of_the_mean_size": 0.7, "mean_absolute_difference_in_changes_between_members_as_percent_of_their_mean_size": 10.0}}}, {"quantity": "the adiabatic ionisation energy, in eV", "methods_and_checks": ["Single points in PySCF, in a triple-zeta basis with diffuse functions (quadruple zeta for CCSD(T)), on ωB97X-D3(BJ) structures, with a shared spin–orbit shift and, unless the value is vertical, zero-point energy. A member may never have been made. Each ion has the lowest form that any start reached. Other isomers weren't searched for, and may lie lower. The check that follows covers only the members that are marked as within it. On 23 measured adiabatic ionisation energies of transition metals' compounds (small oxides, carbonyls, Cp compounds and three monofluorides), ωB97M-V is off by a mean of 0.22 eV (2.9%), which passes the limit of 5% that was set beforehand, as do its trends."], "members": [{"member": "MoH4", "note": "MoH4⁺ has 1 new H–H contact at a bonding distance (0.80 Å). So this value isn't comparable with an intact ion's.", "ωB97M-V": 7.93, "PBE0-D3(BJ)": 7.91, "r²SCAN-D4": 8.09, "B2GP-PLYP-D3(BJ)": 7.88, "CCSD(T)": 7.9}, {"member": "MoH2F2", "note": "MoH2F2⁺ has 1 new H–H contact at a bonding distance (0.89 Å). So this value isn't comparable with an intact ion's. The singlet of MoH2F2 lies too close to its triplet to be sure of its spin.", "ωB97M-V": 8.88, "PBE0-D3(BJ)": 9.01, "r²SCAN-D4": 9.06, "B2GP-PLYP-D3(BJ)": 8.92, "CCSD(T)": 8.95}, {"member": "MoHF3", "ωB97M-V": 9.56, "PBE0-D3(BJ)": 9.53, "r²SCAN-D4": 9.34, "B2GP-PLYP-D3(BJ)": 9.5, "CCSD(T)": 9.54}, {"member": "MoF4", "ωB97M-V": 9.56, "PBE0-D3(BJ)": 9.48, "r²SCAN-D4": 9.19, "B2GP-PLYP-D3(BJ)": 9.46, "CCSD(T)": 9.53}], "agreement": {"margin": 0.05, "all methods": {"on_each_member's_sign": {"agree": 4, "disagree": 0}, "on_each_pair's_order": {"agree": 5, "disagree": 0, "too_close_to_tell": 1}}, "PBE0-D3(BJ) against ωB97M-V": {"on_each_member's_sign": {"agree": 4, "disagree": 0}, "on_each_pair's_order": {"agree": 5, "disagree": 0, "too_close_to_tell": 1}, "mean_difference": 0.0, "mean_absolute_difference_as_percent_of_the_mean_size": 0.7, "mean_absolute_difference_in_changes_between_members_as_percent_of_their_mean_size": 11.5}, "r²SCAN-D4 against ωB97M-V": {"on_each_member's_sign": {"agree": 4, "disagree": 0}, "on_each_pair's_order": {"agree": 5, "disagree": 0, "too_close_to_tell": 1}, "mean_difference": -0.0625, "mean_absolute_difference_as_percent_of_the_mean_size": 2.6, "mean_absolute_difference_in_changes_between_members_as_percent_of_their_mean_size": 36.4}, "B2GP-PLYP-D3(BJ) against ωB97M-V": {"on_each_member's_sign": {"agree": 4, "disagree": 0}, "on_each_pair's_order": {"agree": 5, "disagree": 0, "too_close_to_tell": 1}, "mean_difference": -0.0425, "mean_absolute_difference_as_percent_of_the_mean_size": 0.7, "mean_absolute_difference_in_changes_between_members_as_percent_of_their_mean_size": 7.7}, "CCSD(T) against ωB97M-V": {"on_each_member's_sign": {"agree": 4, "disagree": 0}, "on_each_pair's_order": {"agree": 5, "disagree": 0, "too_close_to_tell": 1}, "mean_difference": -0.0025, "mean_absolute_difference_as_percent_of_the_mean_size": 0.4, "mean_absolute_difference_in_changes_between_members_as_percent_of_their_mean_size": 5.6}}}, {"quantity": "the adiabatic electron affinity, in eV", "methods_and_checks": ["Single points in PySCF, in a triple-zeta basis with diffuse functions (quadruple zeta for CCSD(T)), on ωB97X-D3(BJ) structures, with a shared spin–orbit shift and, unless the value is vertical, zero-point energy. A member may never have been made. Each ion has the lowest form that any start reached. Other isomers weren't searched for, and may lie lower. The check that follows covers only the members that are marked as within it. On 36 measured adiabatic electron affinities of transition metals' compounds (mostly oxides and carbonyls, with only two halides), ωB97M-V is off by a mean of 0.20 eV (9.8%), which passes the limit of 12% that was set beforehand, as do its trends."], "members": [{"member": "MoH4", "ωB97M-V": 1.28, "PBE0-D3(BJ)": 1.22, "r²SCAN-D4": 1.15, "B2GP-PLYP-D3(BJ)": 1.17, "CCSD(T)": 1.3}, {"member": "MoH2F2", "note": "The singlet of MoH2F2 lies too close to its triplet to be sure of its spin. The doublet of MoH2F2⁻ lies too close to its quartet to be sure of its spin.", "ωB97M-V": 1.41, "PBE0-D3(BJ)": 1.35, "r²SCAN-D4": 1.29, "B2GP-PLYP-D3(BJ)": 1.36, "CCSD(T)": 1.45}, {"member": "MoHF3", "ωB97M-V": 1.49, "PBE0-D3(BJ)": 1.4, "r²SCAN-D4": 1.31, "B2GP-PLYP-D3(BJ)": 1.43, "CCSD(T)": 1.51}, {"member": "MoF4", "ωB97M-V": 2.45, "PBE0-D3(BJ)": 2.32, "r²SCAN-D4": 2.22, "B2GP-PLYP-D3(BJ)": 2.4, "CCSD(T)": 2.54}], "agreement": {"margin": 0.05, "all methods": {"on_each_member's_sign": {"agree": 4, "disagree": 0}, "on_each_pair's_order": {"agree": 5, "disagree": 0, "too_close_to_tell": 1}}, "PBE0-D3(BJ) against ωB97M-V": {"on_each_member's_sign": {"agree": 4, "disagree": 0}, "on_each_pair's_order": {"agree": 5, "disagree": 0, "too_close_to_tell": 1}, "mean_difference": -0.085, "mean_absolute_difference_as_percent_of_the_mean_size": 5.1, "mean_absolute_difference_in_changes_between_members_as_percent_of_their_mean_size": 6.7}, "r²SCAN-D4 against ωB97M-V": {"on_each_member's_sign": {"agree": 4, "disagree": 0}, "on_each_pair's_order": {"agree": 5, "disagree": 0, "too_close_to_tell": 1}, "mean_difference": -0.165, "mean_absolute_difference_as_percent_of_the_mean_size": 10.0, "mean_absolute_difference_in_changes_between_members_as_percent_of_their_mean_size": 10.6}, "B2GP-PLYP-D3(BJ) against ωB97M-V": {"on_each_member's_sign": {"agree": 4, "disagree": 0}, "on_each_pair's_order": {"agree": 6, "disagree": 0}, "mean_difference": -0.0675, "mean_absolute_difference_as_percent_of_the_mean_size": 4.1, "mean_absolute_difference_in_changes_between_members_as_percent_of_their_mean_size": 5.3}, "CCSD(T) against ωB97M-V": {"on_each_member's_sign": {"agree": 4, "disagree": 0}, "on_each_pair's_order": {"agree": 6, "disagree": 0}, "mean_difference": 0.0425, "mean_absolute_difference_as_percent_of_the_mean_size": 2.6, "mean_absolute_difference_in_changes_between_members_as_percent_of_their_mean_size": 6.4}}}, {"quantity": "the peak of the total cross section for ionisation by electrons, in Å²", "methods_and_checks": ["The binary-encounter-Bethe (BEB) model, on PySCF's Hartree–Fock orbitals with its threshold moved to DFT's ionisation energy, or on G₀W₀'s levels from ωB97X-D3(BJ). Both have core potentials beyond Ne. On 1 measured peak cross section of a transition metal's compound, BEB on Hartree–Fock's levels is off by 0.30 Å² (2.0%), but that is too few to judge."], "members": [{"member": "MoH4", "BEB on Hartree–Fock's levels": 7.15, "BEB on G₀W₀'s levels": 7.74}, {"member": "MoH2F2", "note": "The singlet of MoH2F2 lies too close to its triplet to be sure of its spin.", "BEB on Hartree–Fock's levels": 6.8, "BEB on G₀W₀'s levels": 8.12}, {"member": "MoHF3", "BEB on Hartree–Fock's levels": 7.23, "BEB on G₀W₀'s levels": 8.6}, {"member": "MoF4", "BEB on Hartree–Fock's levels": 7.47, "BEB on G₀W₀'s levels": 9.13}], "agreement": {"BEB on G₀W₀'s levels against BEB on Hartree–Fock's levels": {"on_each_member's_sign": {"agree": 4, "disagree": 0}, "on_each_pair's_order": {"agree": 5, "disagree": 1}, "mean_difference": 1.23, "mean_absolute_difference_as_percent_of_the_mean_size": 17.2, "mean_absolute_difference_in_changes_between_members_as_percent_of_their_mean_size": 156.0}}}, {"quantity": "the mean static electronic polarisability, in Å³", "methods_and_checks": ["ωB97M-V without its VV10 term, in PySCF, with all electrons in x2c-TZVPPall and diffuse functions. The polarisability is the electronic part alone, from the dipole in small static fields. The check that follows covers only the members that are marked as within it. On 16 measured polarisabilities (of hydrides, halides, three metallocenes and OsO4), ωB97M-V is off by a mean of 0.31 Å³ (3.6%), which passes the limit of 6% that was set beforehand, as do its trends."], "members": [{"member": "MoH4", "ωB97M-V": 7.34}, {"member": "MoH2F2", "note": "The singlet of MoH2F2 lies too close to its triplet to be sure of its spin.", "ωB97M-V": 6.22}, {"member": "MoHF3", "ωB97M-V": 5.77}, {"member": "MoF4", "ωB97M-V": 5.59}]}]}